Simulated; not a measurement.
{"formula": "FeSO4", "space_group": "Pnma", "property": "relaxed structure and ground state", "method": {"name": "r²SCAN+U (U = 2.5 eV on Fe)", "program": "dft", "in_general": "The crystal is relaxed with density functional theory in a plane-wave PAW code, using r²SCAN+U, with spin. That is r²SCAN, a meta-GGA functional, with Dudarev's U of 1.4 eV on Ti, 1 eV on V, 1 eV on Cr, 1.7 eV on Mn, 2.5 eV on Fe, 2.3 eV on Co, 2.4 eV on Ni, 2.7 eV on Mo and 3 eV on W. DFT starts from a learned potential's guess (PET-MAD or PET-OMat) where that lies near the starting structure, and from the starting structure too where the guess goes far. A few collinear magnetic orders are tried wherever a moment survives, and the relaxation keeps the starting symmetry unless such an order, or an order of the orbitals, lowers it. All this is at 0 K, for perfectly ordered crystals, without zero-point energy, spin–orbit coupling or long-range dispersion forces. Each U acts on the metal's d orbitals, made orthogonal to its neighbours' orbitals. Shinagawa et al. fitted the values to oxides' enthalpies and cathodes' voltages (2026, arXiv:2611.35542), and we refitted V's and Fe's to measured enthalpies, since theirs act on other orbitals and are too strong on these. With a U the d electrons can settle in several states. So where a magnetic ion's electrons have a choice of orbitals, or a magnet has little or no gap, the DFT code searches for the lowest state within the cell. Where its orbitals have less symmetry than the crystal, the atoms are free to follow. Bonding puts some charge into orbitals that are formally empty, most often under 0.4 of an electron for each orbital and spin, but up to about 0.75 in those that point at the anions around trivalent or tetravalent Mn or Ni. So a d shell's printed occupations add up to more than its ion's count, by about 0.3 for a divalent ion in an oxide, 1 for a trivalent one, 2 for a tetravalent one, and 2 to 4.5 where it is formally empty.", "caveats": ["The reference energies of O₂, F₂, Cl₂ and each metal with a U, and most values of U, were fitted to measured formation enthalpies, which may have included this crystal's.", "Iron's U was chosen here to suit measured enthalpies, one measured voltage and the measured band gap of Fe₂O₃."]}, "caution": "Some of these results are doubtful; see the notes after them.", "structure": {"cell": {"a": 8.752, "b": 6.8, "c": 4.808}, "sites": [["Fe", "4a", 0, 0, 0], ["S", "4c", 0.1777, 0.25, 0.4769], ["O", "4c", 0.1217, 0.25, 0.7682], ["O", "4c", 0.3488, 0.25, 0.4685], ["O", "8d", 0.1255, 0.0701, 0.3377]], "relaxed_in": "r²SCAN+U (U = 2.5 eV on Fe)", "starting_structure": "a measured one from the Crystallography Open Database", "before_relaxation": {"space_group": "Pnma", "cell": {"a": 8.704, "b": 6.801, "c": 4.787}, "sites": [["Fe", "4a", 0, 0, 0], ["S", "4c", 0.1782, 0.25, 0.4766], ["O", "4c", 0.1222, 0.25, 0.7681], ["O", "4c", 0.3496, 0.25, 0.4686], ["O", "8d", 0.1259, 0.0708, 0.3377]]}}, "values": {"volume_Å3_per_atom": 11.92, "density_g_per_cm3": 3.53, "formation_energy_eV_per_atom": -1.641, "band_gap_eV": 3.53, "least_direct_gap_eV": 3.53, "magnetic_order": "antiferromagnetic", "net_spin_moment_μB_per_formula_unit": 0.0, "largest_atomic_spin_moment_μB": 3.44}, "measured": ["Measured at an unlisted temperature: a = 8.704 Å, b = 6.801 Å and c = 4.787 Å (Weil, Acta Crystallographica E, 2007; COD 2216658). The relaxed volume is 1.0% larger. In the measured cell, the relaxed fractional coordinates put every atom within 0.01 Å of its measured place."], "notes_on_the_results": {"notes": ["Relaxed FeSO₄: space group Pnma, 24 atoms in the primitive cell, 11.92 Å³ per atom, 3.53 g/cm³", "Neighbours: Fe has 6 O (2 at 2.02, 2 at 2.16 and 2 at 2.29 Å) [FeO₆ octahedron, uneven bonds, angles 75 to 105°]. S has 4 O (2 at 1.47, 1 at 1.48 and 1 at 1.50 Å). O1 has 1 S at 1.48 Å and 2 Fe at 2.29 Å. O2 has 1 S at 1.50 Å and 2 Fe at 2.16 Å. O3 has 1 S at 1.47 Å and 1 Fe at 2.02 Å (S–O–Fe 137°). The shortest Fe–Fe distance is 3.40 Å.", "Formation energy: −1.641 eV per atom, from Fe's fitted energy, orthorhombic S₈ (space group Fddd) and O₂'s fitted energy.", "Magnetism: antiferromagnetic, with no net moment. Spins are opposed in all of the Fe–Fe pairs at 3.40 Å and in none at 4.81 Å. The spins form alternating (010) layers, 3.4 Å apart. The moments within atomic spheres, whose radii are about 0.4 of each atom's shortest bond and so grow with it, are Fe ±3.44 μB.", "This is the lowest state found from 16 collinear starts. On the structure relaxed from parallel spins, rougher runs with fewer k-points give the states these energies in meV per Fe, by the share of Fe–Fe pairs that are opposed: none at 3.40 Å, all at 4.81 Å and half at 4.99 Å, −4.2; this order (all at 3.40 Å, none at 4.81 Å and none at 4.99 Å), −4.1; half at 3.40 Å, all at 4.81 Å and half at 4.99 Å, −3.6; none at 3.40 Å, none at 4.81 Å and all at 4.99 Å, −3.5; parallel, 0. With the full k-points, and relaxed only where that promised a gain, this state lies 4.1 meV per Fe below parallel spins. Relaxing this order promised next to no gain, so its structure is the one to which the parallel start relaxed. The list leaves out further states, from −2.6 up.", "Occupations of the d shells' natural orbitals, out of 1 for each spin, with U = 2.5 eV on Fe: Fe, majority 1.00 × 3, 0.99 × 2 and minority 0.99, 0.11, 0.06, 0.03 × 2.", "These electrons may settle in several states, and this is the lowest that a search found in this cell.", "Band gap (r²SCAN+U): 3.53 eV, direct, at Γ."]}, "run_times": {"this_calculation": ["r²SCAN+U single point, 23 runs: from 10 s (24 atoms, 24 k-points, spin-polarised, light settings) to 3.4 min (24 atoms, 144 k-points, spin-polarised) on 4 vCPUs, summing to 16 min.", "r²SCAN+U single point, 3 runs (spin-polarised): from 10 s (48 atoms, 16 k-points, light settings) to 20 s (24 atoms, 144 k-points) on 16 vCPUs (AMD EPYC), summing to 48 s.", "r²SCAN+U search for the lowest filling of the orbitals, 2 runs (24 atoms, 12 k-points, spin-polarised, light settings): 17 to 67 s each on 4 vCPUs (AMD EPYC).", "r²SCAN+U relaxation (24 atoms, 36 k-points, spin-polarised, 6 steps): 15 s on 16 vCPUs (AMD EPYC).", "r²SCAN+U single point with band energies, 2 runs (24 atoms, 144 k-points, spin-polarised): 19 s (bands at 6 k-points) and 32 s (bands at 96 k-points) on 16 vCPUs (AMD EPYC).", "Together these used 1.7 vCPU-hours."]}}